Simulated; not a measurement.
{"formula": "Tm6FeSb2", "space_group": "P-62m", "property": "electric field gradients and quadrupole couplings", "method": {"name": "r²SCAN+rVV10", "program": "our DFT code", "known_error": "In our tests on 74 crystals, none a known magnet or with a U, 83 quadrupole couplings lay typically 10% from the measured ones, but small ones can be far off, and in four salts with nearly degenerate d orbitals Fe's Mössbauer splittings were mostly 1.6 to 3 times too large."}, "notes": ["The gradients are for atoms at rest. Vzz is the tensor's principal value of largest size. A coupling is the size of eQVzz/h, for the isotope's tabulated quadrupole moment Q (Stone, IAEA, INDC(NDS)-0833, 2021). A site's number counts its element's sites in the structure's order.", "Spin–orbit coupling is left out, which can move the gradients at and beside Sb. In our tests it moved some heavy elements' by next to nothing, and Bi's in Bi₂Se₃ by over half.", "The gradients are those of the magnetic state, whose order, uneven filling of the orbitals or slight distortion can give a site a gradient or an asymmetry that the structure's symmetry forbids. Where it makes a site's atoms differ, the largest is given. An NQR line leaves out the hyperfine field of that order, which would split it.", "In our tests on five metals of lanthanides with 4f in the core, each relaxed in both codes, our DFT code's and VASP's gradients at atoms other than the lanthanide and Pt differed by up to a quarter, and small ones and their asymmetries by more.", "Any hyperfine field from the 4f moments of Tm is left out.", "The remaining notes are on the crystal's structure and ground state.", "Tm is calculated as trivalent, with its 4f electrons held in the core, so their moment and levels are left out. Its PAW file is pslibrary's, regenerated with an added f projector that was set by agreement with VASP.", "The ground state's values with spin–orbit coupling are our DFT code's without it, plus the changes that VASP finds in r²SCAN, since our DFT code can't add it with our PAW files that hold 4f electrons in the core.", "r²SCAN+rVV10 can give a metal moments that are too large, or that the real one lacks, and can choose the wrong order."], "caution": "Some of these results are doubtful; see the notes after them.", "values": {"sites": {"Tm1": {"Vzz_1e21_V_per_m2": null}, "Tm2": {"Vzz_1e21_V_per_m2": null}, "Fe": {"Vzz_1e21_V_per_m2": 0.15, "asymmetry": 0.0}, "Sb": {"Vzz_1e21_V_per_m2": -1.85, "asymmetry": 0.0, "Vzz_axis": "along c", "isotope": "121Sb", "quadrupole_coupling_size_MHz": 24.3, "highest_NQR_line_MHz": 7.28}}}, "structure": {"cell": {"a": 8.023, "c": 4.097}, "sites": [["Tm", "3f", 0.3967, 0, 0], ["Tm", "3g", 0.763, 0, 0.5], ["Fe", "1a", 0, 0, 0], ["Sb", "2d", "1/3", "2/3", 0.5]], "relaxed_in": "r²SCAN+rVV10", "starting_structure": "a measured one from the Crystallography Open Database"}, "ground_state": {"method": "r²SCAN+rVV10", "program": "our DFT code", "energy_above_hull_meV_per_atom": 0, "magnetic_order_without_4f_moments": "ferromagnetic"}, "notes_on_the_results": {"notes": ["In 10²¹ V/m², Vzz comes out as −7.39 (asymmetry 0.66) at Tm1 and +7.25 (asymmetry 0.32) at Tm2. That isn't given as a value, since the 4f electrons are frozen as a round shell, which leaves out their own gradient.", "By Löwdin's projections, Sb's p orbital along the axis of Vzz holds 1.31 electrons, and the two across it 1.29 each on average. These counts move charge from anions to cations, so they compare only between sites with like neighbours, and to about 0.03 electron. In our tests an imbalance of under 0.2 electron followed the gradient poorly.", "At Fe, a coarser mesh of k-points may change the gradient by up to a quarter, or by 0.04 × 10²¹ V/m² where it is small."]}, "run_times": {"this_property": ["Our DFT code, r²SCAN+rVV10 single point with electric field gradients, 2 runs (9 atoms, spin-polarised): 64 s (1,024 k-points) and 1.9 min (2,000 k-points) on 16 vCPUs (AMD EPYC).", "Our DFT code, r²SCAN+rVV10 single point (9 atoms, 576 k-points, spin-polarised): 56 s on 16 vCPUs (AMD EPYC).", "Together these used 62 vCPU-minutes."]}}